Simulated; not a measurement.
{"formula": "La5Ni2In", "space_group": "I4/mcm", "property": "electric field gradients and quadrupole couplings", "method": {"name": "r²SCAN", "program": "our DFT code", "known_error": "In our tests on 74 crystals, none a known magnet or with a U, 83 quadrupole couplings lay typically 10% from the measured ones, but small ones can be far off, and in four salts with nearly degenerate d orbitals Fe's Mössbauer splittings were mostly 1.6 to 3 times too large."}, "notes": ["The gradients are for atoms at rest. Vzz is the tensor's principal value of largest size. A coupling is the size of eQVzz/h, for the isotope's tabulated quadrupole moment Q (Stone, IAEA, INDC(NDS)-0833, 2021). A site's number counts its element's sites in the structure's order.", "Spin–orbit coupling is left out, which can move the gradients at and beside In. In our tests it moved some heavy elements' by next to nothing, and Bi's in Bi₂Se₃ by over half.", "The gradient at Ni is less sure than the known error says. In our repeats of gradients over 0.3 × 10²¹ V/m² that passed our other checks, our DFT code's and VASP's sizes differed by over a quarter at 17 of 48 sites of Ni and 12 of 44 of Ir, against 4% of all others.", "The gradients are those of the magnetic state, whose order, uneven filling of the orbitals or slight distortion can give a site a gradient or an asymmetry that the structure's symmetry forbids. Where it makes a site's atoms differ, the largest is given. An NQR line leaves out the hyperfine field of that order, which would split it."], "caution": "Some of these results are doubtful; see the notes after them.", "values": {"sites": {"La1": {"Vzz_1e21_V_per_m2": -5.27, "asymmetry": 0.0, "isotope": "139La", "quadrupole_coupling_size_MHz": 26.3, "highest_NQR_line_MHz": 5.63}, "La2": {"Vzz_1e21_V_per_m2": 5.41, "asymmetry": 0.99, "isotope": "139La", "quadrupole_coupling_size_MHz": 26.9, "highest_NQR_line_MHz": 5.16}, "Ni": {"Vzz_1e21_V_per_m2": -4.43, "asymmetry": 0.12, "isotope": "61Ni", "quadrupole_coupling_size_MHz": 17.3, "highest_NQR_line_MHz": 8.69}, "In": {"Vzz_1e21_V_per_m2": -4.48, "asymmetry": 0.0, "Vzz_axis": "along c (towards a neighbouring La)", "isotope": "115In", "quadrupole_coupling_size_MHz": 83.6, "highest_NQR_line_MHz": 13.9}}}, "structure": {"cell": {"a": 8.108, "c": 13.856}, "sites": [["La", "4c", 0, 0, 0], ["La", "16l", 0.1567, 0.6567, 0.1354], ["Ni", "8h", 0.3778, 0.8778, 0], ["In", "4a", 0, 0, 0.25]], "relaxed_in": "r²SCAN", "starting_structure": "a calculated one from the Alexandria database"}, "ground_state": {"method": "r²SCAN", "program": "our DFT code", "energy_above_hull_meV_per_atom": 38, "magnetic_order": "ferromagnetic", "kind_of_order_is_decided_in_this_method": false}, "notes_on_the_results": {"notes": ["By Löwdin's projections, In's p orbital along the axis of Vzz holds 0.85 electrons, and the two across it 0.81 each on average. These counts move charge from anions to cations, so they compare only between sites with like neighbours, and to about 0.03 electron. In our tests an imbalance of under 0.2 electron followed the gradient poorly.", "At La1, La2 and Ni, a coarser mesh of k-points may change the gradient by up to a quarter, or by 0.04 × 10²¹ V/m² where it is small.", "Where the asymmetry is near 1, Vzz's sign and axis say little.", "The remaining notes are on the crystal's structure and ground state.", "The magnetic order is undecided, since the lowest states are too close to rank with confidence. DFT often gives a metal weak moments that the real one lacks, so this one's may not be real."]}, "run_times": {"this_property": ["Our DFT code, r²SCAN single point with electric field gradients, 2 runs (16 atoms, spin-polarised): 85 s (200 k-points) and 2.0 min (432 k-points) on 16 vCPUs (AMD EPYC).", "Our DFT code, r²SCAN single point (16 atoms, 200 k-points, spin-polarised): 86 s on 16 vCPUs (AMD EPYC).", "Together these used 78 vCPU-minutes."]}}